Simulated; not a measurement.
{"formula": "RaGa2Po4", "space_group": "I422", "property": "refractive index and optical absorption", "method": {"name": "r²SCAN+rVV10 by independent particles, moved to HSE06's gap, without excitons, local fields, phonons or spin–orbit coupling", "program": "dft", "known_error": "In our test on PbTe, whose gap spin–orbit coupling nearly closes, this method falsely made it a solar cell of 28% efficiency."}, "notes": ["If p, d or f levels of Po form a band edge, spin–orbit coupling mixes them, which can brighten a weak or forbidden transition, though not one that parity forbids, and can shrink the spread between polarisations.", "The onsets share the error of HSE06's gap. We have no test against measurement on compounds of Po or At, and in our tests on 56 of Tl, Pb or Bi, HSE06 without spin–orbit coupling missed the measured gap by 0.5 eV on average, and was usually too wide.", "Coordinates of k are in the reciprocal axes of the conventional cell.", "The remaining notes are on the crystal's structure and ground state.", "Nearly all the compounds of Po and Ra from which the hull is built are copies of like elements' compounds, so a missing competing phase is likelier than usual.", "Without spin–orbit coupling, the gap in r²SCAN+rVV10 of a compound of Pb, Bi or Po can be far wider than the real one, as it is in PbTe and Bi₂Te₃.", "With spin–orbit coupling a gap in r²SCAN+rVV10 is usually too narrow, so it needn't be nearer the real one than the gap without."], "caution": "Some of these results are doubtful; see the notes after them.", "structure": {"cell": {"a": 8.86, "c": 6.893}, "sites": [["Ra", "2a", 0, 0, 0], ["Ga", "4c", 0, 0.5, 0], ["Po", "8j", 0.1701, 0.6701, 0.25]], "relaxed_in": "r²SCAN+rVV10", "starting_structure": "a guess, made by putting other elements into another crystal's structure, with its cell estimated from like compounds, by learned potentials and a fit to DFT's volumes"}, "values": {"refractive_index_at_long_wavelengths": 3.08, "electronic_permittivity": 9.47, "refractive_index_at_589_nm": 4.14, "refractive_index_at_589_nm_by_polarisation": {"across c": 3.84, "along c": 4.7}, "birefringence_at_long_wavelengths": 0.359, "birefringence_at_589_nm": 0.86, "abbe_number": null, "onset_of_direct_absorption_at_1_per_μm_eV": 1.79, "onset_above_band_gap_eV": 1.27, "onset_of_direct_absorption_at_10_per_μm_eV": 2.03, "direct_absorption_at_589_nm_per_μm": 19, "efficiency_of_an_ideal_solar_cell_0.5_μm_thick_by_direct_absorption_percent": 5.0}, "ground_state": {"method": "r²SCAN+rVV10", "program": "dft", "energy_above_hull_meV_per_atom": 6, "magnetic_order": "none"}, "notes_on_the_results": {"notes": ["Spin–orbit coupling takes much of HSE06's gap, so this spectrum, which lacks it, may be far from the real one.", "Every transition is moved up by 0.40 eV, which makes the least direct gap 1.14 eV, as in HSE06. The band gap in HSE06 is 0.52 eV, and without phonons nothing is absorbed between the two.", "The transition across r²SCAN+rVV10's least direct gap, at the zone-boundary point k = (1, 0, 0), is forbidden or nearly so: its Kane energy 2|p|²/m is under 0.01 eV. The first transition at that point whose mean Kane energy is 1 eV or more lies 0.90 eV higher.", "Direct absorption that is under 1 per μm, but can still matter in a thick piece, begins at the least direct gap of 1.14 eV.", "Some polarisation reaches 1 per μm at 1.73 eV, and at 1.91 eV all of them do, a spread of 0.17 eV. By axis, it is first reached at 1.73 eV across c and 1.91 eV along c.", "Up to 8 eV, the mean ε₂, smoothed by 0.1 eV, has peaks of 12 at 2.8 eV and 12 at 5.2 eV.", "Light of 589 nm lies above the direct gap, so the index there is the real part of a complex one, which we haven't tested and which can change fast with the wavelength. The mean index doesn't rise from 656 nm to 486, where it is 3.95 and 3.60, so it has no Abbe number.", "Sunlight (AM1.5G) offers 66.2 mA/cm² above the band gap of 0.52 eV, of which a film 500 nm thick on a mirror, with no reflection at its front, absorbs 23.5 by direct transitions. With only the radiative loss of a perfect absorber with that gap, a film's efficiency would be 5.0%. With so indirect a gap a real film also absorbs with a phonon's help, as silicon does, and could be far more efficient.", "Spin–orbit coupling, which is left out, leaves little or no band gap, and may move the onsets too. A solar cell's efficiency could be far from this one.", "The remaining notes are on the crystal's structure and ground state.", "The crystal lies 6 meV per atom above another structure of this formula, one built by analogy with a form of BaAl₂Te₄, in space group P4/nbm.", "Spin–orbit coupling takes the ground state's density of states at the Fermi level from 0.00 to 0.05 per eV per atom."]}, "run_times": {"this_property": ["HSE06 single point with band energies (7 atoms, 4×4×4 k-mesh, bands at 1 k-point): 29 s on 32 vCPUs (Intel Xeon).", "r²SCAN+rVV10 single point with independent-particle optics, 2 runs (7 atoms, 5×5×5 k-mesh): 50 s (1 k-point for the optics, 18 empty bands) and 13 min (51 empty bands, k·p interpolation between the k-points) on 4 vCPUs (Intel Xeon).", "Together these used 73 vCPU-minutes."]}}